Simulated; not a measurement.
{"formula": "Ac2CuMnO6", "space_group": "C2/m", "property": "magnetic ground state among collinear orders", "method": {"name": "r²SCAN+U (U = 1.7 eV on Mn)", "program": "dft", "known_error": "On oxides and halides with a U in our tests, it told rightly whether a magnet has a net moment or is an antiferromagnet in 158 of 184, missed measured ordered moments by 0.3 μB on average, and gave an order to 10 of 11 that really have none."}, "notes": ["The moments are spins alone, and a site's is that within a sphere whose radius is about 0.4 of its atom's shortest bond.", "A label such as O1 counts that element's sites, in the structure's order.", "The values with spin–orbit coupling rest on a further run, with no atom moved and the spins started along c. All the others leave it out."], "caution": "Some of these results are doubtful; see the notes after them.", "values": {"magnetic_order": "antiferromagnetic", "kind_of_order_is_decided_in_this_method": true, "net_moment_μB_per_formula_unit": 0.0, "site_moments_μB": {"Cu": [0.71, -0.71], "Mn": [2.83, -2.83], "O1": [0.07, -0.07], "O2": [0.06, -0.06]}, "with_spin_orbit": {"sizes_of_spin_moments_μB": {"Cu": 0.71, "Mn": 2.83}}, "without_it_on_the_same_k_points": {"sizes_of_spin_moments_μB": {"Cu": 0.71, "Mn": 2.83}}, "list_of_orders": [{"order": "the ground state's order (spins opposed in none of the Cu–Mn pairs at 3.83 Å, all at 4.00 Å and all of the Cu–Cu pairs at 5.52 Å)", "energy_meV_per_magnetic_atom": -11.0}, {"order": "spins opposed in none of the Cu–Mn pairs at 3.83 Å, half at 4.00 Å and half of the Cu–Cu pairs at 5.52 Å", "energy_meV_per_magnetic_atom": -5.5}, {"order": "parallel spins", "energy_meV_per_magnetic_atom": 0}, {"order": "Cu opposed to Mn (spins opposed in all of the Cu–Mn pairs at 3.83 Å, all at 4.00 Å and none of the Cu–Cu pairs at 5.52 Å)", "energy_meV_per_magnetic_atom": 18.9}]}, "structure": {"cell": {"a": 9.563, "b": 5.6, "c": 5.637, "beta": 126.01}, "sites": [["Cu", "2a", 0, 0, 0], ["Mn", "2d", 0, 0.5, 0.5], ["Ac", "4i", 0.25, 0, 0.7505], ["O", "4i", 0.253, 0, 0.2186], ["O", "8j", 0.0168, 0.2583, 0.276]], "relaxed_in": "r²SCAN+U (U = 1.7 eV on Mn)", "starting_structure": "a calculated one from the Alexandria database"}, "ground_state": {"method": "r²SCAN+U", "program": "dft", "energy_above_hull_meV_per_atom": 0}, "notes_on_the_results": {"notes": ["By their coarse meshes of k-points, the list's energies can be several meV off.", "Spins are parallel out to 3.87 Å, and opposed in all of the Cu–Mn pairs at 3.97 Å and in all of the Cu–Cu pairs at 5.54 Å. The spins form alternating (1 0 −1) layers, 2.8 Å apart. The pairs that O bridges at over 140° are Cu–O–Mn at 3.87 Å (169°), all parallel; and Cu–O–Mn at 3.97 Å (173°), all opposed.", "This is the lowest state found from 15 collinear starts. The list's distances and energies, per Cu or Mn atom, are from rougher runs with fewer k-points, on the structure relaxed from parallel spins. With the two compared states relaxed and with the full k-points, this state lies 19.9 meV per Cu or Mn atom below parallel spins. The list leaves out further states, from +6.5 up.", "The electrons with a U may settle in several states, and this is the lowest that a search found in this cell.", "The crystal comes out as a metal with its U, which suits insulators: a U favours moments, and an order of charges or orbitals that would open a gap can be missed."]}}